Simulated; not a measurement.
{"formula": "LaNi2AsN", "space_group": "Cmcm", "property": "surface energy and work function", "of": {"face": "(1 1 2)", "termination": "Ni, with As at 0.11 Å beneath it as cut"}, "method": {"name": "r²SCAN on a slab", "program": "dft", "known_error": "In our r²SCAN tests, work functions were 0.2 eV too low on average and up to 0.7 (37 faces of 16 crystals), and five elements' mean surface energies within 21% of measurement; compounds' are untested."}, "notes": ["The slab has no spin, so any moment that Ni would take up at the face is left out.", "The surface stress is rough: in our test on one face of a metal, it went from 0.8 to 1.9 N/m with the mesh and the thickness.", "The cut breaks 13.6 La–Ni (3.17 to 3.29 Å), 10.2 Ni–As (2.38 to 2.41 Å), 6.8 La–La (3.57 to 3.70 Å), 6.8 La–N (2.57 Å), 6.8 Ni–Ni (2.72 Å) and 3.4 La–As (3.20 Å) bonds per nm², for the two new faces together.", "The slab is bare and stoichiometric. A learned potential (PET-OMat) chose its cut and starting positions, from which r²SCAN relaxed it. A reconstruction may have been missed, and no other thickness was tried."], "structure": {"cell": {"a": 3.702, "b": 11.374, "c": 6.919}, "sites": [["La", "4c", 0, 0.4616, 0.25], ["Ni", "8f", 0, 0.1689, 0.0533], ["As", "4c", 0, 0.7319, 0.25], ["N", "4a", 0, 0, 0]], "relaxed_in": "r²SCAN", "starting_structure": "a calculated one from the Materials Project", "slab": {"atoms": 50, "thickness_A": 12.3, "surface_cell": {"a": 5.98, "b": 10.13, "gamma": 76.9}}}, "values": {"surface_energy_J_per_m2": 0.94, "work_function_eV": 3.55, "tensile_surface_stress_averaged_over_directions_N_per_m": 0.9, "outer_atoms_move_out_from_slab_middle_A": {"Ni": -0.41}}, "ground_state": {"method": "r²SCAN", "program": "dft", "energy_above_hull_meV_per_atom": 0, "magnetic_order": "none"}, "run_times": {"this_property": ["The learned potential PET-OMat, first guess at the structure, which DFT may not use (10 atoms): 9 s on 4 vCPUs (Intel Xeon).", "The learned potential PET-OMat, screening and relaxations of candidate slabs, 3 runs (at most 112 atoms): from 25 s (1 face) to 3.1 min (15 faces) on 16 vCPUs (AMD EPYC), summing to 4.5 min.", "r²SCAN relaxation in a fixed cell, 3 runs (cell with vacuum): from 48 s (30 atoms, 60 k-points, 5 steps) to 1.9 min (50 atoms, 28 k-points, 6 steps) on 16 vCPUs (AMD EPYC), summing to 3.9 min.", "r²SCAN single point, 6 runs: from 25 s (10 atoms, 1,440 k-points) to 2.8 min (50 atoms, 60 k-points, cell with vacuum) on 16 vCPUs (AMD EPYC), summing to 6.8 min.", "Together these used 4.0 vCPU-hours.", "These runs were for 3 cuts of its faces together."]}}